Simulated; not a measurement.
{"formula": "LuNi4As2", "space_group": "P4_2/mnm", "property": "barrier to an atom's migration", "of": {"atom": "Ni", "mechanism": "interstitial", "path": "the easiest"}, "method": {"name": "r²SCAN in a supercell, on paths from nudged elastic bands in the learned potential PET-MAD", "program": "The DFT code, with UPET 0.3.1 and ASE 3.30 for the paths", "known_error": ""}, "notes": ["The barrier is the least energy, above the lowest form of one isolated interstitial, at which the hops that were found join into an endless path. The energy to make the interstitial, its binding to other defects, and zero-point motion are left out.", "The supercell has 56 atoms and repeats every 10.1 Å, with the crystal's lattice held. The interstitial is neutral, since the crystal is a metal.", "The potential's own figures and the hops' lengths come from structures that the learned potential PET-MAD relaxed and DFT didn't. The potential was trained on r²SCAN.", "Fixed settings of the search for hops, unless a run says otherwise: BFGS relaxes the defect's forms to 0.015 eV/Å or for 150 steps, whichever comes first. Each hop is first relaxed halfway along, in up to 5 of the roomiest ways past the atoms in between. Only hops that may bear on a barrier, and a few more, get a band, by one of those ways. Another way gets one only if its middle lies below that band's top, so a lower way can be missed. A band starts with 5 to 9 images between its ends, and has springs of 1 eV/Å² and the improved tangent. FIRE moves it to 0.3 eV/Å or for 25 steps, and then, with its top image climbing and looser limits for the others, to 0.04 eV/Å or for 80 steps. A band that passes a resting place is split there. A top image that hasn't settled is then moved on its own, by BFGS. A hop is given up if its ends relax to other places, if over 0.12 eV/Å is left on its top image, or if an atom jumps over 2.2 Å between images. In a larger cell BFGS relaxes each form and saddle to 0.01 eV/Å or for 110 steps, with a saddle kept from moving along its unstable mode, or along its band if none is found. It counts as lost there if its fastest atom's distance to one of its 4 nearest neighbours changes by over 0.3 Å. Any band still running 120 minutes into the search is stopped, and so is any relaxation at 180 minutes.", "Fixed settings of the denser bands in PET-MAD: up to 12 hops that still have no saddle, and may decide the easiest path or the barrier that was asked for, get such bands from two starts, and keep the lower. Those have 7 to 35 images between their ends, whatever number the run has set, and springs of 5 eV/Å². FIRE moves them whole for up to 250 steps, and only then do their top images climb, by BFGS. They are given up 220 minutes into the search, and in this potential the search's other two limits on time are 180 minutes longer than usual.", "Fixed settings of DFT's correction of a hop: it takes up to 10 quasi-Newton steps, which start from the potential's force constants and move no atom over 0.2 Å. They end once the next is predicted to change the energy by under 0.02 eV, or 0.06 after the last that is allowed, and that change is added. A saddle whose first forces reach 0.15 eV/Å (rms) is also tested by a step off it, if any step is left."], "caution": "Some of these results are doubtful; see the notes after them.", "values": {"barrier_eV": 0.98, "path_crosses_the_crystal": "in all three directions", "hops_calculated_in_DFT": [{"between": "two like interstitial sites", "atoms_move_in_step": false, "atoms_move_by_Å": [4.5, 3.64], "saddle_above_the_lowest_form_eV": 0.98}, {"between": "two like interstitial sites", "atoms_move_in_step": false, "atoms_move_by_Å": [4.71, 2.55], "saddle_above_the_lowest_form_eV": 0.98}, {"between": "two like interstitial sites", "atoms_move_by_Å": [3.65, 2.53], "saddle_above_the_lowest_form_eV": 0.98}, {"between": "two like interstitial sites", "atoms_move_by_Å": [4.71, 3.64], "saddle_above_the_lowest_form_eV": 0.98}, {"between": "two like interstitial sites", "length_Å": 3.72, "direction": "along c", "saddle_above_the_lowest_form_eV": 0.98}, {"between": "two like interstitial sites", "atoms_move_by_Å": [4.71, 2.53], "saddle_above_the_lowest_form_eV": 1.18}, {"between": "two like interstitial sites", "length_Å": 5.37, "direction": "along ⟨111⟩", "saddle_above_the_lowest_form_eV": 1.52}], "neighbours_of_the_atom_that_moves_farthest": {"at_the_limiting_saddle": "2 Ni at 2.13 to 2.24 Å and 2 As at 2.22 Å", "nearest_other_atom_there": "Lu at 2.38 Å", "nearest_Ni_when_it_is_on_its_lattice_site": "6 at 2.54 to 2.59 Å"}, "by_the_learned_potential_alone": {"barrier_without_size_correction_eV": 0.93, "energies_along_the_limiting_hop_without_size_correction_eV": [0.0, 0.27, 0.92, 0.74, 0.51, 0.93, 0.56, 0.75, 0.93, 0.24, 0.0], "limiting_hop_bows_by_Å": 1.0}}, "structure": {"cell": {"a": 7.136, "c": 3.721}, "sites": [["Lu", "2a", 0, 0, 0], ["Ni", "8i", 0.1549, 0.588, 0], ["As", "4f", 0.2821, 0.2821, 0]], "relaxed_in": "r²SCAN", "starting_structure": "a calculated one from the Materials Project"}, "ground_state": {"method": "r²SCAN", "program": "dft", "energy_above_hull_meV_per_atom": 0, "magnetic_order": "none"}, "notes_on_the_results": {"notes": ["As the potential relaxes it in this supercell, without DFT, the interstitial is at (0.00, 0.00, 0.50), with 2 As at 2.28 Å, 2 Lu at 2.33 Å and 4 Ni at 2.50 Å.", "For the interstitial, DFT's energy is that of a structure which the potential relaxed and DFT didn't, since DFT's forces on it were already small.", "The barrier isn't corrected for the strain between the defect and its periodic copies, which is often worth 0.1 eV. The potential's correction, from a cell of 280 atoms (14.9 Å), wasn't applied, since its energies shift there against each other by up to 0.30 eV, which is more than strain would explain, so the cell's size may matter more than usual. With the larger cell's energies, the potential's own barrier would go from 0.93 to 0.73 eV. No elastic band was run there, and its forms and saddles were only relaxed again, so one of them may have turned into another.", "In the potential, and before any correction for the cell's size, the limiting hop has a resting place on the way, 0.43 eV below the saddle.", "On the potential's interstitial and saddle, r²SCAN found forces of 0.07 eV/Å (rms). Relaxing the saddle in r²SCAN moved atoms by up to 0.06 Å. That took 1 step for the saddle.", "In the supercell the potential has 1.04 eV for the saddle that limits its own easiest path, and on the same structures, with no atom moved, a second potential, PET-OMat, has 1.47 eV.", "The search follows a limited number of forms and hops, and can miss a lower path. Of 8 candidate hops, all were followed to a saddle, and 1 of those proved to be several hops in a row."]}, "run_times": {"this_property": ["The learned potential PET-MAD, relaxations and nudged elastic bands for an interstitial's hops, then single points of the smaller cell in PET-OMat (57 atoms, at least 8 paths, minima and saddles relaxed again with 281 atoms): 3.6 h on 16 vCPUs (AMD EPYC).", "The learned potential PET-MAD, finite-difference Hessian to precondition DFT's steps, 8 runs (57 atoms): 42 to 75 s each on 4 vCPUs (AMD EPYC), summing to 8.0 min.", "r²SCAN single point, 15 runs (57 atoms, 75 k-points): 45 s to 4.2 min each on 16 vCPUs, summing to 35 min.", "Together these used 67 vCPU-hours."]}}